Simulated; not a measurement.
{"formula": "SrLaFeVO6", "space_group": "P1", "property": "band gap", "method": {"name": "HSE06, without phonons or spin–orbit coupling", "program": "dft", "known_error": "In our tests on 44 magnetic insulators of 3d metals, HSE06 missed the measured gap, mostly an edge of absorption, by 0.7 eV on average, and was usually too wide."}, "notes": ["Whether the gap is direct is judged in the zone of the magnetic cell, which is twice as large as the crystal's primitive cell and folds its bands.", "HSE06 can hold up moments and open a false gap in a compound that is really a metal, as many with one d electron or a mixed valence are.", "The remaining notes are on the crystal's structure and ground state.", "r²SCAN+U can choose the wrong magnetic order, or give one to a crystal that really has none.", "With a U, an order of the d orbitals can distort a crystal far more than it really does."], "caution": "The crystal's structure or ground state is in some doubt; see the notes after the results.", "structure": {"cell": {"a": 5.489, "b": 5.523, "c": 12.349, "alpha": 102.62, "beta": 102.44, "gamma": 91.4}, "sites": [["Sr", "1a", 0, 0, 0], ["Sr", "1a", 0.3182, 0.3299, 0.6659], ["Sr", "1a", 0.6774, 0.6669, 0.3319], ["La", "1a", 0.1796, 0.1629, 0.3323], ["La", "1a", 0.4976, 0.4984, 0.9984], ["La", "1a", 0.806, 0.8233, 0.6659], ["Fe", "1a", 0.2461, 0.747, 0.5001], ["Fe", "1a", 0.4094, 0.9124, 0.8323], ["Fe", "1a", 0.587, 0.0825, 0.1655], ["V", "1a", 0.0871, 0.5816, 0.1659], ["V", "1a", 0.7487, 0.2454, 0.4977], ["V", "1a", 0.914, 0.4121, 0.8334], ["O", "1a", 0.005, 0.5494, 0.9991], ["O", "1a", 0.0105, 0.0148, 0.4787], ["O", "1a", 0.1198, 0.6632, 0.8106], ["O", "1a", 0.1569, 0.5984, 0.3304], ["O", "1a", 0.1931, 0.1992, 0.8525], ["O", "1a", 0.3145, 0.3197, 0.1481], ["O", "1a", 0.3436, 0.8235, 0.1864], ["O", "1a", 0.3455, 0.8784, 0.6659], ["O", "1a", 0.4916, 0.9352, 0.9997], ["O", "1a", 0.4932, 0.4892, 0.5169], ["O", "1a", 0.5142, 0.9839, 0.4799], ["O", "1a", 0.6429, 0.6407, 0.8157], ["O", "1a", 0.6635, 0.2165, 0.3348], ["O", "1a", 0.6964, 0.1755, 0.8532], ["O", "1a", 0.815, 0.3518, 0.144], ["O", "1a", 0.8316, 0.2637, 0.6665], ["O", "1a", 0.8653, 0.8608, 0.1855], ["O", "1a", 0.9753, 0.5204, 0.5218]], "relaxed_in": "r²SCAN+U (U = 2.5 eV on Fe and 1 eV on V)", "starting_structure": "a calculated one from the Materials Project"}, "values": {"band_gap_eV": 2.41, "gap_type": "direct", "least_direct_gap_eV": 2.41, "sizes_of_the_largest_moments_within_atomic_spheres_μB": {"Fe": 3.99, "V": 0.76}}, "ground_state": {"method": "r²SCAN+U", "program": "dft", "energy_above_hull_meV_per_atom": 34, "band_gap_eV": 1.02, "magnetic_order": "antiferromagnetic"}, "notes_on_the_results": {"notes": ["The remaining notes are on the crystal's structure and ground state.", "The crystal's relaxation began in space group I-4m2 with 30 atoms in the primitive cell, and didn't keep that symmetry.", "The lowest calculated mixture of competing phases rests on the fitted energy of Fe, with which that metal's compounds are usually off by 0.1 eV for each of its atoms, and seldom by over 0.3. Alloys and other metal-rich compounds of Fe are left out in r²SCAN+U, and one of them might lower the mixture."]}, "run_times": {"this_property": ["HSE06 single point with band energies (60 atoms, 12 k-points, bands at 6 k-points, spin-polarised): 2.8 min on 32 vCPUs (AMD EPYC)."]}}